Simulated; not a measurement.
{"formula": "PdPt3S8", "space_group": "R-3m", "property": "infrared spectrum", "method": {"name": "r²SCAN+rVV10, from the harmonic vibrations at Γ and the Born charges, with the response to a field in r²SCAN", "program": "dft", "known_error": "In our tests of r²SCAN on 200 measured infrared and Raman lines of 41 crystals, half of the frequencies were within 1.6% and nine in ten within 7%, soft ones worst, but no intensity was compared with a measurement."}, "notes": ["By symmetry, the optical modes are 3A1g + 4Eg, seen in Raman spectra alone; 5A2u + 7Eu, seen in infrared spectra alone; and 2A1u + A2g, seen in neither.", "Only a few kinds of bond are examined in naming a mode's motion, so it may also stretch others.", "The lines are at their harmonic, transverse frequencies. Stability away from Γ wasn't calculated. Intensities are areas, averaged over directions and for a mole of the formula as it's written. A relative one has the largest as 100, and is null where symmetry forbids the line. Brackets give the direction of the field that is absorbed. Only the main shares of the kinetic energy are given.", "The values leave out spin–orbit coupling."], "caution": "The crystal's structure or ground state is in some doubt; see the notes after the results.", "structure": {"cell": {"a": 7.046, "c": 16.555}, "sites": [["Pd", "3a", 0, 0, 0], ["Pt", "9e", 0.5, 0, 0], ["S", "6c", 0, 0, 0.2581], ["S", "18h", 0.1662, 0.8338, 0.5913]], "relaxed_in": "r²SCAN+rVV10", "starting_structure": "a calculated one from the Alexandria database"}, "values": {"infrared_active_lines": 12, "strongest_line_cm-1": 317, "its_intensity_km_per_mol": 1193, "total_intensity_km_per_mol": 1469, "highest_polar_longitudinal_frequency_cm-1": 333, "lines": [{"frequency_cm-1": 104, "symmetry": "Eu (⊥ c)", "relative_intensity": 0, "raman_active": false, "kinetic_energy": "Pt 82%, S 18%"}, {"frequency_cm-1": 116, "symmetry": "A2u (∥ c)", "relative_intensity": 0, "raman_active": false, "kinetic_energy": "Pd 54%, S 30%, Pt 17%"}, {"frequency_cm-1": 122, "symmetry": "A1u", "relative_intensity": null, "raman_active": false, "kinetic_energy": "Pt 84%, S 16%"}, {"frequency_cm-1": 143, "symmetry": "Eu (⊥ c)", "relative_intensity": 0, "raman_active": false, "kinetic_energy": "Pt 62%, Pd 20%, S 18%"}, {"frequency_cm-1": 201, "symmetry": "A2u (∥ c)", "relative_intensity": 0, "raman_active": false, "kinetic_energy": "Pt 96%"}, {"frequency_cm-1": 212, "symmetry": "Eu (⊥ c)", "relative_intensity": 0, "raman_active": false, "kinetic_energy": "Pt 48%, Pd 40%"}, {"frequency_cm-1": 261, "symmetry": "Eg", "relative_intensity": null, "raman_active": true, "kinetic_energy": "S 100%", "motion": "stretches Pd–S"}, {"frequency_cm-1": 280, "symmetry": "A1g", "relative_intensity": null, "raman_active": true, "kinetic_energy": "S 100%", "motion": "stretches Pt–S"}, {"frequency_cm-1": 283, "symmetry": "Eg", "relative_intensity": null, "raman_active": true, "kinetic_energy": "S 100%", "motion": "stretches Pt–S"}, {"frequency_cm-1": 285, "symmetry": "A2g", "relative_intensity": null, "raman_active": false, "kinetic_energy": "S 100%", "motion": "stretches Pt–S"}, {"frequency_cm-1": 297, "symmetry": "Eg", "relative_intensity": null, "raman_active": true, "kinetic_energy": "S 100%", "motion": "stretches Pt–S"}, {"frequency_cm-1": 314, "symmetry": "Eu (⊥ c)", "relative_intensity": 10, "raman_active": false, "kinetic_energy": "S 78%, Pd 20%", "motion": "stretches Pd–S"}, {"frequency_cm-1": 317, "symmetry": "Eu (⊥ c)", "relative_intensity": 100, "raman_active": false, "kinetic_energy": "S 74%, Pt 18%", "motion": "stretches Pt–S"}, {"frequency_cm-1": 318, "symmetry": "A1u", "relative_intensity": null, "raman_active": false, "kinetic_energy": "S 84%, Pt 16%", "motion": "stretches Pt–S"}, {"frequency_cm-1": 320, "symmetry": "Eu (⊥ c)", "relative_intensity": 11, "raman_active": false, "kinetic_energy": "S 84%, Pt 16%", "motion": "stretches Pt–S"}, {"frequency_cm-1": 322, "symmetry": "A1g", "relative_intensity": null, "raman_active": true, "kinetic_energy": "S 100%", "motion": "stretches Pd–S"}, {"frequency_cm-1": 322, "symmetry": "A2u (∥ c)", "relative_intensity": 0, "raman_active": false, "kinetic_energy": "S 79%, Pt 16%", "motion": "stretches Pt–S"}, {"frequency_cm-1": 325, "symmetry": "Eu (⊥ c)", "relative_intensity": 0, "raman_active": false, "kinetic_energy": "S 90%", "motion": "stretches Pt–S"}, {"frequency_cm-1": 327, "symmetry": "A2u (∥ c)", "relative_intensity": 0, "raman_active": false, "kinetic_energy": "S 95%", "motion": "stretches Pt–S"}, {"frequency_cm-1": 332, "symmetry": "A2u (∥ c)", "relative_intensity": 0, "raman_active": false, "kinetic_energy": "S 66%, Pd 28%", "motion": "stretches Pd–S"}, {"frequency_cm-1": 348, "symmetry": "A1g", "relative_intensity": null, "raman_active": true, "kinetic_energy": "S 100%", "motion": "stretches Pt–S"}, {"frequency_cm-1": 354, "symmetry": "Eg", "relative_intensity": null, "raman_active": true, "kinetic_energy": "S 100%", "motion": "stretches Pt–S"}]}, "ground_state": {"method": "r²SCAN+rVV10", "program": "dft", "energy_above_hull_meV_per_atom": 34, "magnetic_order": "none"}, "notes_on_the_results": {"notes": ["The Born charges, as means over directions and each element's atoms, are 2.04 for Pd, 1.95 for Pt and −0.99 for S. A line's dipole needn't follow from the mean Born charges, since their principal values run from −0.05 to 3.08 for Pd, from 0.15 to 2.87 for Pt and from −1.66 to −0.01 for S.", "The remaining notes are on the crystal's structure and ground state.", "The crystal's relaxation began in space group C2/m with 12 atoms in the primitive cell, and ended within 0.03 Å of the higher symmetry of space group R-3m.", "At its size, the gap in r²SCAN+rVV10 is typically 20 to 40% too narrow, by our tests, and can be under half the real one."]}, "run_times": {"this_property": ["r²SCAN+rVV10 finite-difference Γ-point phonons with their ground state (12 atoms, 168 k-points): 4.2 min on 16 vCPUs (Intel Xeon).", "r²SCAN DFPT permittivity and Born charges with their ground state (12 atoms, 168 k-points, further k-points of its own for the field's response): 3.7 min on 16 vCPUs (Intel Xeon).", "Together these used 2.1 vCPU-hours."]}}